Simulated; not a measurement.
{"formula": "Li2Tl2NpTe4", "space_group": "C2/m", "property": "relaxed structure and formation energy", "method": {"name": "r²SCAN+rVV10", "program": "dft", "known_error": "On compounds of Pa to Cm in our tests, with or without rVV10, it missed over 50 measured formation enthalpies by 0.07 to 0.08 eV per atom and 147 volumes by 2.2% on average."}, "notes": ["A learned potential took the relaxation's first steps, and DFT finished it. No distortion of lower symmetry was looked for, except any that an order of spins or orbitals brings, so the crystal may be unstable against one.", "The values with spin–orbit coupling rest on a further run, with no atom moved and the spins started along c. All the others leave it out. With Pa to Cm we haven't tested the coupling's effect on the formation energy against measurement, and it can differ much between functionals and between programs.", "The hull is built from a list of measured and predicted phases of these elements, in the same method. Most of those were relaxed by a learned potential and then loosely by DFT, which in a few left the potential's cell as it was.", "In our tests the cohesive energies of Th to Cm missed by up to 1 eV per atom.", "Without spin–orbit coupling, which lowers free atoms of Tl, Pb, Bi and Po, the cohesive energy is too high.", "A label such as Te1 counts that element's sites, in the structure's order.", "The formation energy is relative to bcc Li, hcp Tl, α-Np and trigonal Te.", "Our list of phases has no other structure of this formula, so none was compared.", "A partly filled 5f shell has several states in r²SCAN, and a calculation can end in one that is up to 0.1 eV per atom above the lowest, with another gap and another ranking of the magnetic orders.", "The moments on neptunium are the spins alone, without the orbital moment, which opposes the spin and is usually as large or larger. The real moments on neptunium, and their order, may be quite different, or they may vanish.", "Neptunium has no stable isotope, so this crystal is radioactive.", "Its gap is called direct or indirect in the zone of the magnetic cell, which is twice as large as the crystal's primitive cell and folds its bands.", "With moments on an open 5f shell, the gap in r²SCAN+rVV10 was typically one to two thirds of HSE06's in our tests, both without spin–orbit coupling, which may narrow them.", "With spin–orbit coupling a gap in r²SCAN+rVV10 is usually too narrow, so it needn't be nearer the real one than the gap without.", "r²SCAN+rVV10 can choose the wrong magnetic order, or give one to a crystal that really has none."], "values": {"formation_energy_eV_per_atom": -0.868, "energy_above_hull_meV_per_atom": 47, "cohesive_energy_eV_per_atom": 3.41, "band_gap_eV": 0.83, "gap_is_direct": false, "least_direct_gap_eV": 0.97, "density_g_per_cm3": 7.02, "volume_Å3_per_atom": 30.74, "magnetic_order": "antiferromagnetic", "kind_of_order_is_decided_in_this_method": true, "net_moment_μB_per_formula_unit": 0.0, "formation_energy_with_spin_orbit_eV_per_atom": -0.831, "band_gap_with_spin_orbit_eV": 0.63, "dimensions_of_bonding": 3, "is_polar": false, "nearest_neighbours_Å": {"Li–Te": 2.74, "Np–Te": 3.07, "Tl–Te": 3.46}, "neighbours": {"Li": "4 Te (1 at 2.74, 2 at 2.75 and 1 at 2.82 Å) [LiTe₄ tetrahedron, angles 106 to 113°]", "Tl": "7 Te at 3.46 to 3.74 Å and 1 Li at 3.72 Å", "Np": "6 Te (4 at 3.07 and 2 at 3.08 Å) [NpTe₆ octahedron, angles 86 to 94°]", "Te1": "3 Li (2 at 2.75 and 1 at 2.82 Å), 1 Np at 3.08 Å and 3 Tl (2 at 3.46 and 1 at 3.48 Å)", "Te2": "1 Li at 2.74 Å, 2 Np at 3.07 Å and 4 Tl (2 at 3.61 and 2 at 3.74 Å)"}, "shortest_distances_of_other_pairs_Å": {"Li–Li": 3.07, "Li–Np": 3.77}, "lowest_mixture_of_other_formulas": [{"formula": "Li2Te", "space_group": "Fm-3m", "share_of_atoms": 0.333, "formation_energy_eV_per_atom": -1.178, "structure_is_from": "the Materials Project"}, {"formula": "Tl9NpTe6", "space_group": "I4/m", "share_of_atoms": 0.333, "formation_energy_eV_per_atom": -0.52, "structure_is_by_analogy": true}, {"formula": "Np2Te5", "space_group": "Cmcm", "share_of_atoms": 0.194, "formation_energy_eV_per_atom": -1.069, "structure_is_by_analogy": true}, {"formula": "TlNpTe2", "space_group": "R-3m", "share_of_atoms": 0.139, "formation_energy_eV_per_atom": -1.017, "structure_is_from": "OQMD"}], "energy_above_that_mixture_meV_per_atom": 47}, "structure": {"cell": {"a": 16.26, "b": 4.499, "c": 8.136, "beta": 111.64}, "sites": [["Li", "4i", 0.3155, 0, 0.0074], ["Tl", "4i", 0.1372, 0, 0.5607], ["Np", "2a", 0, 0, 0], ["Te", "4i", 0.2018, 0, 0.1978], ["Te", "4i", 0.4865, 0, 0.2448]], "relaxed_in": "r²SCAN+rVV10", "before_relaxation": {"source": "a calculated one from the Alexandria database", "space_group": "C2/m", "cell": {"a": 16.354, "b": 4.543, "c": 8.203, "beta": 111.21}, "sites": [["Li", "4i", 0.3171, 0, 0.0091], ["Tl", "4i", 0.1382, 0, 0.5658], ["Np", "2a", 0, 0, 0], ["Te", "4i", 0.2005, 0, 0.1938], ["Te", "4i", 0.4881, 0, 0.2422]]}}, "notes_on_the_results": {"notes": ["Through its 4 Te, Li shares edges with 2 Li, 3 Tl and 2 Np, and corners with 2 Li (Li–Te–Li 110°), 7 Tl and 1 Np. Through its 7 Te, Tl shares faces with 3 Tl and 1 Np, edges with 3 Li, 4 Tl and 1 Np, and corners with 7 Li and 6 Np. Through its 6 Te, Np shares faces with 2 Tl, edges with 4 Li, 2 Tl and 2 Np, and corners with 2 Li and 12 Tl.", "Spin–orbit coupling changes the gap by at most a third, and on average narrows the direct gaps by under a third of the least one, so the bands are taken not to be inverted by it."]}, "run_times": {"relaxation_and_ground_state": ["The learned potential PET-OMat, first guess at the structure, which DFT may not use (9 atoms): 7 s on 4 vCPUs (AMD EPYC).", "r²SCAN+rVV10 single point (9 atoms, 36 k-points, spin-polarised): 2.9 min on 4 vCPUs (Intel Xeon).", "r²SCAN+rVV10 single point, 9 runs (spin-polarised, light settings): from 36 s (18 atoms, 64 k-points) to 4.2 min (36 atoms, 40 k-points) on 16 vCPUs (Intel Xeon), summing to 15 min.", "r²SCAN+rVV10 relaxation, 4 runs (spin-polarised): from 8.6 min (9 atoms, 144 k-points, 9 steps) to 18 min (18 atoms, 200 k-points, 5 steps) on 16 vCPUs (Intel Xeon), summing to 47 min.", "r²SCAN+rVV10 single point with band energies, 4 runs (18 atoms, spin-polarised): from 2.2 min (3×3×3 k-mesh, bands at 12 k-points) to 14 min (200 k-points, bands at 143 k-points) on 16 vCPUs (Intel Xeon), summing to 34 min.", "r²SCAN+rVV10+SOC single point with band energies, 2 runs (18 atoms, 3×3×3 k-mesh): 7.5 min (bands at 12 k-points) and 62 min (with a search for the band edges over many further k-points) on 16 vCPUs (Intel Xeon).", "Together these used 44 vCPU-hours."]}}